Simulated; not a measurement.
{"formula": "Cs3BaPb2Cl9", "space_group": "P-3m1", "property": "refractive index and optical absorption", "method": {"name": "r²SCAN with spin–orbit coupling, by independent particles, with the shift that would give HSE06's gap without the coupling, and without excitons, local fields or phonons", "program": "dft", "known_error": "In our tests it missed 15 measured gaps of compounds of Tl, Pb or Bi by 0.4 eV on average, mostly too low, and eight refractive indices were 4% too high."}, "notes": ["Each transition is smeared by 0.1 eV, which limits how well an onset is placed.", "In our tests on five halides of Tl or Pb, HSE06's gap with the coupling was 0.4 to 1.0 eV narrower than the measured one.", "The remaining notes are on the crystal's structure and ground state.", "Without spin–orbit coupling, the gap in r²SCAN+rVV10 of a halide of Tl or Pb is typically about 10% too narrow.", "With spin–orbit coupling a gap in r²SCAN+rVV10 is usually too narrow, so it needn't be nearer the real one than the gap without."], "values": {"refractive_index_at_long_wavelengths": 1.78, "electronic_permittivity": 3.16, "refractive_index_at_589_nm": 1.84, "refractive_index_at_589_nm_by_polarisation": {"across c": 1.84, "along c": 1.85}, "birefringence_at_long_wavelengths": 0.007, "birefringence_at_589_nm": 0.008, "abbe_number": 16, "onset_of_direct_absorption_at_1_per_μm_eV": 3.22, "onset_above_band_gap_eV": 0.05, "onset_of_direct_absorption_at_10_per_μm_eV": 3.73, "direct_absorption_at_589_nm_per_μm": 0, "efficiency_of_an_ideal_solar_cell_0.5_μm_thick_by_direct_absorption_percent": 2.6}, "structure": {"cell": {"a": 7.955, "c": 10.396}, "sites": [["Cs", "1a", 0, 0, 0], ["Cs", "2d", "1/3", "2/3", 0.2718], ["Ba", "1b", 0, 0, 0.5], ["Pb", "2d", "1/3", "2/3", 0.8351], ["Cl", "3e", 0.5, 0, 0], ["Cl", "6i", 0.1628, 0.8372, 0.6892]], "relaxed_in": "r²SCAN+rVV10", "starting_structure": "a calculated one from the Alexandria database"}, "ground_state": {"method": "r²SCAN+rVV10", "program": "dft", "energy_above_hull_meV_per_atom": 64, "magnetic_order": "none"}, "notes_on_the_results": {"notes": ["Every transition is moved up by 0.42 eV, which without the coupling would make the least direct gap 4.17 eV, as in HSE06. The coupling narrows r²SCAN's least direct gap by 0.99 eV, to 2.75 eV, which the shift makes 3.18 eV. It narrows r²SCAN's band gap by 0.99 eV, and the same change turns the 4.17 eV in HSE06 into 3.18 eV.", "The polarisations' onsets lie close together: their spread, from where one reaches 1 per μm to where all do, is 0.01 eV.", "Up to 10 eV, the mean ε₂, smoothed by 0.1 eV, has peaks of 2.3 at 4.8 eV, 2.6 at 5.6 eV, 3.0 at 7.8 eV and 2.8 at 9.2 eV.", "Sunlight (AM1.5G) offers 1.1 mA/cm² above the band gap of 3.18 eV, of which a film 500 nm thick on a mirror, with no reflection at its front, absorbs 1.0. With only the radiative loss of a perfect absorber with that gap, a film's efficiency would be 2.6%.", "Without the coupling, by the same functional and shift, absorption would reach 1 per μm at 4.23 eV, which is 0.06 eV above its band gap of 4.17 eV; the spread between polarisations would be 0.13 eV; the index at 589 nm would be 1.80; the Abbe number would be 22.2; a film's efficiency would be 0.0%."]}, "run_times": {"this_property": ["r²SCAN single point, 2 runs (15 atoms): 11 s (18 k-points) and 18 s (100 k-points) on 4 vCPUs (Intel Xeon).", "r²SCAN single point with band energies (15 atoms, 18 k-points, bands at 29 k-points): 14 s on 16 vCPUs (Intel Xeon).", "r²SCAN single point with band energies (15 atoms, 18 k-points, bands at 3 k-points): 9 s on 4 vCPUs (Intel Xeon).", "HSE06 single point with band energies (15 atoms, 18 k-points, bands at 1 k-point): 23 s on 16 vCPUs (Intel Xeon).", "r²SCAN+SOC single point with band energies (15 atoms, 18 k-points, with a search for the band edges over many further k-points): 44 s on 16 vCPUs (Intel Xeon).", "r²SCAN+SOC single point with independent-particle optics (15 atoms, 36 k-points, 972-point k-mesh for the optics, 330 bands): 9.2 min on 16 vCPUs (Intel Xeon).", "r²SCAN single point with independent-particle optics (15 atoms, 36 k-points, 972-point k-mesh for the optics, 165 bands): 41 s on 16 vCPUs (Intel Xeon).", "r²SCAN single point with independent-particle optics (15 atoms, 36 k-points, 165 bands, k·p interpolation between the k-points): 60 s on 4 vCPUs (Intel Xeon).", "Together these used 3.1 vCPU-hours."]}}